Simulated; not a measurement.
{"formula": "Y6BiAs2S3", "space_group": "C2/m", "property": "Bader charges", "method": {"name": "r²SCAN, with Bader's analysis of the density", "program": "our DFT code", "known_error": "In our tests on over 100 crystals, our DFT code's and VASP's mean charges of an element differed by 0.01 e in the median, and by about 0.3 e at most, in perchlorates, where our DFT code's match a calculation with all the electrons."}, "notes": ["Sites are numbered by element in the order of the structure's list, and are given only where an element's atoms differ by 0.05 e or more.", "A Bader charge is not an oxidation state: in a salt it's usually smaller, and in an alloy it also counts how the atoms share the space.", "Our own script averages the atoms' charges, and gives any maximum of the density on a bond between two like atoms of a non-metal or metalloid to those atoms.", "Electrons between the atoms, as in an electride, count as an atom's unless the density has a maximum there.", "The values leave out spin–orbit coupling."], "values": {"mean_charges_e": {"Y": 1.76, "Bi": -1.69, "As": -1.96, "S": -1.65}, "charges_of_unlike_sites_e": {"Y1": 1.78, "Y2": 1.78, "Y3": 1.73, "S1": -1.7, "S2": -1.63}, "mean_basin_volumes_Å3": {"Y": 15.9, "Bi": 39.1, "As": 33.3, "S": 29.1}}, "structure": {"cell": {"a": 17.74, "b": 4.081, "c": 8.166, "beta": 102.81}, "sites": [["Y", "4i", 0.1674, 0, 0.5825], ["Y", "4i", 0.1746, 0, 0.0912], ["Y", "4i", 0.499, 0, 0.7268], ["Bi", "2a", 0, 0, 0], ["As", "4i", 0.3326, 0, 0.6656], ["S", "2c", 0, 0, 0.5], ["S", "4i", 0.3348, 0, 0.1676]], "relaxed_in": "r²SCAN", "starting_structure": "a calculated one from the Alexandria database"}, "ground_state": {"method": "r²SCAN", "program": "our DFT code", "energy_above_hull_meV_per_atom": 50, "magnetic_order": "none"}, "run_times": {"this_property": ["Our DFT code, r²SCAN single point with Bader charges (12 atoms, 288 k-points): 13 s on 16 vCPUs (AMD EPYC)."]}}